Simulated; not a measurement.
{"property": "adsorption energy", "adsorbate": "O3", "adsorbate_name": "ozone", "adsorbate_formula": "O3", "surface": "bare bixbyite Y₂O₃(111)", "series": ["Adsorption of oxidants on bare bixbyite Y₂O₃(111), changing the oxidant", "Adsorption of O3 on bare oxides, changing the oxide", "Adsorption of O3 on bixbyite Y₂O₃(111), changing how the surface is ended"], "definition": "The energy of the slab with one adsorbate, less those of the relaxed clean slab and the free adsorbate, so that a negative one means binding. It has no zero-point, thermal or spin–orbit term.", "method": "Plane-wave PAW DFT, with a dipole correction and Gaussian smearing of 0.01 eV, extrapolated to none. r²SCAN+rVV10 relaxed the slabs at a cutoff of 570 eV with the Γ point. rev-vdW-DF2, RPBE-D3 and HSE06-D3 are self-consistent single points on those structures, at 510 eV. D3 is the dftd3 library's, with zero damping for RPBE and Becke–Johnson damping for HSE06. The free adsorbate is in a box, at Γ. The DFT code's cutoffs are the middle of a smooth edge, and its single points have its search for lower electronic states. Its runs with the adsorbate are spin-polarised, with a free moment. This state may have a partly filled band, so it and the clean slab also had single points with a Γ-centred 3×3 mesh. Those move its energy in r²SCAN+rVV10 only by 0.00 eV, and the first mesh's values are kept.", "slab": "The slab was cut from the bulk crystal, with 3 trilayers, of which the lowest is held. Its back is bare and relaxed. Its cell has 72 O and 48 Y, and one adsorbate on one side, which is 0.52 per nm².", "search": "The learned potential PET-MAD with D3 proposed poses from 80 starts and 24 further moves. DFT took a few steps in 10 trials, and went on to relax 4. The search was for the whole molecule, and didn't look for its reactions, whose products may lie much lower. Starts were put in contact, so a barrier may lie between the gas and a structure here.", "known_errors": "Against 25 measured energies of small molecules on bare MgO, TiO₂ and ZnO, r²SCAN+rVV10 passed our check. It missed them by 0.12 eV on average (20% of their mean), always binding too strongly, and changes between like cases by 0.08 eV (23%). The other methods' errors in the energies were 9% in rev-vdW-DF2, 17% in RPBE-D3, 24% in HSE06-D3 and 19% in ωB97M-V. In 76 adsorptions of molecules on silicon and, less often, its oxide and nitride, mostly weak ones, the mean differences from our values corrected to CCSD(T) were 8% (0.05 eV) for r²SCAN+rVV10, 10% for rev-vdW-DF2, 12% for ωB97M-V, 15% for RPBE-D3 and 17% for HSE06-D3. In 70 random cases, two searches that were at least as thorough as this one differed by over 0.05 eV in five (by up to 1.2 eV, or about 50%), and in a sixth only one of them found a minimum with the molecule whole. So a lower structure is missed in a few per cent or more. In 25 cases, 1.3 to 2 times the area moved the energy by 0.02 eV on average (1%), and 0.19 at most. In 27 cases on nine crystalline faces, a slab half as thick again moved it by 0.01 eV on average (1%) and 0.08 at most, but on rutile TiO₂(110) the thickness moved it by up to 0.3 eV (12%).", "doubts": ["Some of these results are doubtful; see the notes after them."], "adsorption_energy_eV": {"r²SCAN+rVV10": -1.96, "rev-vdW-DF2": -1.59, "RPBE-D3": -1.29, "HSE06-D3": -1.76}, "agreement": "The 4 functionals agree on the sign. They span 0.67 eV, or 34% of r²SCAN+rVV10's value.", "log10_of_the_desorption_rate_per_s": {"about": "Only an estimate, which takes the binding energy for the barrier. Its prefactor of 1e16 per second is assumed, and could be off by two or three powers of ten. Each 0.1 eV of error in the energy is about another, and r²SCAN+rVV10 mostly binds too strongly, so the true rate is probably higher, and may lie outside the range. A reaction may come first.", "150 °C": {"r²SCAN+rVV10": -7, "range_over_the_functionals": [-7, 1]}, "300 °C": {"r²SCAN+rVV10": -1, "range_over_the_functionals": [-1, 5]}}, "in_r²SCAN+rVV10": {"geometry": {"about": "A bond here is a distance within 0.4 Å of the sum of two covalent radii, or 0.3 Å with H.", "binding": "1 of its O is bonded to 2 Y of the surface; 1 of its O is bonded to 1 Y of the surface.", "bonds_to_the_surface": {"adsorbate O (which had bonds to 1 O) to surface Y (which had bonds to 5 O)": {"ang": [2.44, 2.46, 2.49], "bond_index_ICOBI": [0.28, 0.27, 0.25]}}, "height_of_its_lowest_O_over_the_outermost_O_ang": 0.51, "its_most_changed_bonds_free_and_adsorbed_ang": {"O–O": [[1.257, 1.402], [1.257, 1.3]]}, "largest_move_in_the_slab_but_for_H_ang": {"Y": 0.25}, "shortest_distance_to_its_periodic_images_ang": 13.15}, "parts_of_the_energy_eV": {"straining_the_slab": 1.28, "straining_the_adsorbate": 0.45, "joining_the_two_in_those_shapes": -3.69}, "rVV10's_term_within_the_whole_eV": -0.19, "bader_charges_e": {"net_on_the_adsorbate's_atoms": -0.87, "at_its_closest_bonds_before_and_after": {"adsorbate O (which had bonds to 1 O)": [-0.12, -0.63], "surface Y (which had bonds to 5 O)": [2.19, 2.23]}}, "dipole_of_the_free_adsorbate_debye": 0.65, "shift_of_the_vacuum_level_on_adsorption_eV": 0.18, "moments_muB": {"free_adsorbate": 0.0, "clean_slab": 0.0, "slab_with_the_adsorbate": 0.0, "of_which_on_the_adsorbate_by_hirshfeld": -0.95, "largest_on_an_atom_of_the_slab": {"O": 0.68}}, "vibrations": {"about": "Harmonic and unscaled. The slab is fixed but for atoms bonded to the adsorbate (unless 6.5 or more times as heavy as their partner), so some modes are partly the slab's. The zero-point change is with all of it fixed. The adsorbed list has only modes with over 12% of their kinetic energy on the adsorbate. Modes against the surface are rough, and those under 100 cm⁻¹ aren't listed.", "free_per_cm": [1244, 1152, 749], "adsorbed_per_cm": [1139, 788, 612, 302, 253, 244, 211, 181, 167, 157, 151, 122], "change_of_zero_point_energy_on_adsorption_eV": 0.02}, "other_relaxed_structures": [{"binding": "1 of its O is bonded to 2 Y of the surface; 1 of its O is bonded to 1 Y of the surface.", "closest_bonds": ["adsorbate O (which had bonds to 1 O) to surface Y (which had bonds to 5 O), 2.44 Å", "adsorbate O (which had bonds to 1 O) to surface Y (which had bonds to 5 O), 2.46 Å"], "moment_muB": 2.0, "energy_from_the_same_zero_eV": -1.93}], "structure": {"about": "In Å, from the slab's nearest atom, with z along the outward normal.", "cell_ang": [[14.966, 0.0, 0.0], [-7.483, 12.961, 0.0], [0.0, 0.0, 25.0]], "adsorbate": ["O 1.89 -2.72 2.14", "O 1.68 -1.49 2.51", "O 1.87 -0.58 1.46"], "nearest_atoms_of_the_slab": ["Y 0.00 0.00 0.00", "Y 2.19 -3.41 -0.20", "Y 3.86 0.18 0.18", "O 2.01 0.81 -0.79", "O 0.27 -2.28 -0.52", "O 3.69 -1.84 -0.83", "O 4.06 -4.41 0.43", "O -0.18 2.20 0.47", "O 3.85 2.34 0.65", "Y 1.85 3.01 0.12", "O 5.67 -1.04 0.99", "O 1.66 -5.66 -0.38"]}}, "orbital_levels_from_the_vacuum_eV": {"about": "A thin slab's edges differ from a thick crystal's, and may be those of either face. An empty level within 1.2 eV of the vacuum is left out.", "r²SCAN+rVV10": {"clean_slab_over_the_whole_zone": {"highest_filled": -5.7, "lowest_empty": -2.19}, "free_adsorbate": {"highest_filled": -8.2, "lowest_empty": -6.0}, "with_the_adsorbate_on_the_mesh": {"highest_filled": -5.87, "lowest_empty": -5.63, "shares_of_those_on_the_adsorbate": [0.0, 0.0]}}, "HSE06": {"clean_slab_over_the_whole_zone": {"highest_filled": -6.37, "lowest_empty": -1.99}, "free_adsorbate": {"highest_filled": -9.38, "lowest_empty": -5.45}, "with_the_adsorbate_on_the_mesh": {"highest_filled": -6.47, "lowest_empty": -5.18, "shares_of_those_on_the_adsorbate": [0.0, 0.0]}}}, "notes_on_the_results": {"doubts": ["In rev-vdW-DF2 and RPBE, the slab with the adsorbate ended with another spin than that in which it was relaxed.", "With the adsorbate the slab has little or no gap in r²SCAN+rVV10, so the energy may depend more than usual on the cell, the mesh and the functional."]}, "runs_below": "They are those on the slab with its adsorbate, and any that ran out of memory. The references' had like inputs, and are left out with their warnings. The first steps were stopped after six on purpose, which the DFT code can call a failure.", "run_times": ["search for poses with the learned potential PET-MAD-S 1.6.0 and D3 (123 atoms): 1,037 s on 16 vCPUs (AMD EPYC).", "r²SCAN+rVV10 first steps from several poses in the DFT code, 3 runs (123 atoms): 258 to 573 s each on 8 vCPUs (AMD EPYC).", "r²SCAN+rVV10 relaxation, 5 runs (123 atoms): 120 to 928 s each on 8 vCPUs (AMD EPYC).", "r²SCAN+rVV10 forces at displaced structures, for vibrations, in the DFT code (123 atoms): 2,533 s on 8 vCPUs (AMD EPYC).", "run in the DFT code that needed more memory, 4 runs: 221 to 382 s each on 8 vCPUs (AMD EPYC).", "r²SCAN+rVV10 single point, 3 runs (123 atoms): 426 to 727 s each on 16 vCPUs (AMD EPYC).", "r²SCAN+rVV10 single point, 3 runs (123 atoms): 456 to 1,302 s each on 8 vCPUs (AMD EPYC).", "rev-vdW-DF2 and RPBE single points (123 atoms): 879 s on 8 vCPUs (AMD EPYC).", "HSE06 single point (123 atoms): 36 s on one H200.", "r²SCAN+rVV10 forces at displaced structures, for vibrations, in the DFT code (123 atoms): 1,672 s on 16 vCPUs (AMD EPYC).", "r²SCAN+rVV10 single point (123 atoms): 338 s on 32 vCPUs (AMD EPYC)."]}